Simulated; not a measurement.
{"formula": "Ba2Fe2P2N", "space_group": "C2/m", "property": "altermagnetism and spin splitting", "method": {"name": "r²SCAN", "program": "dft", "known_error": "Its classing of a given order agreed with a second analysis for all 137 antiferromagnets in our tests, so it is as sure as the calculated order and structure."}, "notes": ["These values belong to the calculated collinear order, which may well not be the real one, and another order would have others.", "In the calculated order, spins are opposed in half of the Fe–Fe pairs at 3.03 Å and in all at 3.70 Å. The real crystal's pattern can be another.", "The remaining notes are on the crystal's structure and ground state.", "r²SCAN's large moments can open a gap in a chalcogenide or pnictide of Fe, Co or Ni that is really a metal, as FeSe is, though a real gap may also be over twice as wide.", "r²SCAN can choose the wrong magnetic order, or give one to a crystal that really has none."], "caution": "The crystal's structure or ground state is in some doubt; see the notes after the results.", "structure": {"cell": {"a": 11.454, "b": 3.992, "c": 7.459, "beta": 122.07}, "sites": [["Ba", "4i", 0.447, 0, 0.6922], ["Fe", "4i", 0.1799, 0, 0.0649], ["P", "4i", 0.2002, 0, 0.7648], ["N", "2a", 0, 0, 0]], "relaxed_in": "r²SCAN", "starting_structure": "a calculated one from the Alexandria database"}, "values": {"is_altermagnet": false, "largest_spin_moment_within_a_sphere_μB": 2.67}, "ground_state": {"method": "r²SCAN", "program": "dft", "energy_above_hull_meV_per_atom": 0, "magnetic_order": "antiferromagnetic"}, "notes_on_the_results": {"notes": ["It isn't an altermagnet, since a translation takes one spin's atoms to the other's, which makes the two spins' bands the same at every k-point. None of the orders that were searched is one.", "The remaining notes are on the crystal's structure and ground state.", "In its magnetic order, a distortion shifts atoms by up to 0.03 Å, which is averaged out in the structure that is given."]}}